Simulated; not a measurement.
{"formula": "Au(AsF6)2", "space_group": "P-1", "property": "band gap and magnetic moments under pressure", "method": {"name": "r²SCAN+rVV10, from cells of slightly less and more volume with the shape and atoms relaxed, at 0 K", "program": "dft", "known_error": "In our tests of r²SCAN on nine mostly stiff crystals without moments, the gap's dE/d ln V was on average 1.0 eV from the measured one and its dE/dP 7 meV per GPa, though a soft crystal's error per GPa can be many times that, and those tests say nothing of a magnet's slopes."}, "notes": ["Its molecules, chains or layers are only weakly bound to one another, so the modulus, and any slope per GPa, is rough.", "The slopes leave out spin–orbit coupling, which can change them.", "The remaining notes are on the crystal's structure and ground state.", "Without a U, the gap in r²SCAN+rVV10 of a compound with moments on an open d shell can be several times too narrow.", "With spin–orbit coupling a gap in r²SCAN+rVV10 is usually too narrow, so it needn't be nearer the real one than the gap without.", "r²SCAN+rVV10 can choose the wrong magnetic order, or give one to a crystal that really has none."], "caution": "Some of these results are doubtful; see the notes after them.", "values": {"gap_slope_with_pressure_meV_per_GPa": 6.9, "gap_slope_with_log_volume_eV": -0.14, "least_direct_gap_slope_with_log_volume_eV": -0.14, "log_moment_slope_with_log_volume": -0.02, "hydrostatic_bulk_modulus_GPa": 19.5}, "structure": {"cell": {"a": 5.063, "b": 5.093, "c": 8.303, "alpha": 76.29, "beta": 88.09, "gamma": 69.66}, "sites": [["Au", "1a", 0, 0, 0], ["As", "2i", 0.2457, 0.5325, 0.7307], ["F", "2i", 0.103, 0.2685, 0.2621], ["F", "2i", 0.1764, 0.2999, 0.6371], ["F", "2i", 0.2129, 0.2997, 0.9349], ["F", "2i", 0.2948, 0.7603, 0.5586], ["F", "2i", 0.3173, 0.744, 0.8645], ["F", "2i", 0.4003, 0.6683, 0.2375]], "relaxed_in": "r²SCAN+rVV10", "starting_structure": "a guess, made by putting other elements into another crystal's structure, and relaxing or resizing it with learned potentials"}, "ground_state": {"method": "r²SCAN+rVV10", "program": "dft", "energy_above_hull_meV_per_atom": 0, "band_gap_eV": 1.58, "band_gap_with_spin_orbit_eV": 1.44, "magnetic_order": "antiferromagnetic"}, "notes_on_the_results": {"notes": ["With 2% less and more volume (steps of 0.02 in ln V), and the shape and atoms relaxed, in the same magnetic order, the pressure changes by +0.43 and −0.35 GPa, which is a bulk modulus of 19.5 GPa. Each 1% of volume changes a by 0.61%, b by 0.27% and c by 0.18%, and the angles too.", "The r²SCAN+rVV10 gap changes by +3 meV when squeezed and by −3 meV when stretched, so dE/d ln V is −0.14 eV and dE/dP is 6.9 meV per GPa.", "The least direct gap changes by +3 meV when squeezed and by −3 meV when stretched, so its dE/d ln V is −0.14 eV and its dE/dP is 7.1 meV per GPa.", "The integral of the spin density's size, which is 0.07 μB per atom, changes by +0.03% when squeezed and by −0.04% when stretched, so d ln m/d ln V is −0.02.", "A slope of under 1 eV in the volume is within the method's error, so even its sign is unsure.", "The remaining notes are on the crystal's structure and ground state.", "The ground state's band edges weren't searched for again with spin–orbit coupling, so its gap with that may be too wide."]}, "run_times": {"this_property": ["r²SCAN+rVV10 relaxation in a fixed cell, 11 runs (30 atoms, 112 k-points, spin-polarised): from 55 s (1 step) to 3.3 min (6 steps) on 16 vCPUs (AMD EPYC), summing to 20 min.", "r²SCAN+rVV10 single point with band energies, 3 runs (30 atoms, 112 k-points, bands at 69 k-points, spin-polarised): 55 to 75 s each on 16 vCPUs (AMD EPYC), summing to 3.2 min.", "Together these used 6.2 vCPU-hours."]}}